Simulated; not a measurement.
{"formula": "SrFeRhO6", "space_group": "P312", "property": "orbital make-up of the electronic states", "method": {"name": "r²SCAN+U (U = 2.5 eV on Fe), with Löwdin's projections of the states", "program": "our DFT code", "known_error": "In our tests on eleven compounds of Cr to Ni, VASP's U, which acts on other orbitals than our DFT code's, gave the d states 1 to 9 points more of the valence edge, in one made the lowest empty state another band's, and moved the d states' centre up by up to 0.4 eV and the anion's p down by up to 0.6 in the five where those were compared, while another choice of orbitals often changes a share by 10 to 60% of itself."}, "notes": ["Our DFT code projects the states on free atoms' orbitals, made orthogonal by Löwdin's method, and our own script averages over energy, so counts and shares are approximate.", "A shell's centre is the mean energy of the middle 80% of its filled states, over all its element's atoms, and its marks are the means around their 10% and 90% points. Its count includes its share of the bonds, so a formally empty shell has one too.", "What a shell has below the lowest energy that is counted, as in the 2s bands of N, O and F, is left out, so its count can be short.", "Energies are from the valence-band top, and states are counted down to −12 eV. A shell may have gaps between its marks, so its centre is a mean and needn't be a level. Weight in a distant band can pull a mark far out, and the centre too.", "The U lowers the filled states of the shell that it acts on and raises the empty ones, so these figures depend on its size.", "The shares of the highest filled and the lowest empty state are means over any states that are degenerate with them. Those within 0.3 eV can differ, since a flatter band nearby can outweigh that state.", "The rest of the states lies in shells that aren't named, such as most elements' outer s, or in no orbital, as between the atoms. Most metals' empty p shells aren't projected on, so their neighbours' counts and shares take in part of that weight.", "The empty d shell of Sr is projected on for the shares, and not for the counts.", "The d shell of Sr is wide enough to take in part of the neighbours' states, so its weight in the filled states can be too high.", "The remaining notes are on the crystal's structure and ground state.", "r²SCAN+U can choose the wrong magnetic order, or give one to a crystal that really has none."], "caution": "The crystal's structure or ground state is in some doubt; see the notes after the results.", "structure": {"cell": {"a": 5.058, "c": 5.317}, "sites": [["Sr", "1a", 0, 0, 0], ["Fe", "1d", "1/3", "2/3", 0.5], ["Rh", "1f", "2/3", "1/3", 0.5], ["O", "6l", 0.0121, 0.3897, 0.6983]], "relaxed_in": "r²SCAN+U (U = 2.5 eV on Fe)", "starting_structure": "a calculated one from the Alexandria database"}, "values": {"filled_shells": {"Fe 3d": {"electrons_per_atom": 5.6, "centre_eV": -5.94, "lower_mark_eV": -7.4, "upper_mark_eV": -2.6}, "Rh 4d": {"electrons_per_atom": 6.6, "centre_eV": -4.3, "lower_mark_eV": -6.5, "upper_mark_eV": -0.5}, "O 2p": {"electrons_per_atom": 4.9, "centre_eV": -3.17, "lower_mark_eV": -6.1, "upper_mark_eV": -1.1}}, "shares_within_0.3_eV_of_the_valence_band_top_percent": {"O 2p": 54, "Rh 4d": 39, "Fe 3d": 3, "Sr 4d": 2, "the rest": 2}, "shares_within_0.3_eV_of_the_conduction_band_bottom_percent": {"O 2p": 49, "Rh 4d": 42, "Fe 3d": 5, "Sr 4d": 1, "the rest": 3}, "shares_of_the_highest_filled_state_percent": {"O 2p": 61, "Rh 4d": 31, "Fe 3d": 5, "Sr 4d": 1, "the rest": 2}, "shares_of_the_lowest_empty_state_percent": {"O 2p": 46, "Rh 4d": 39, "Fe 3d": 9, "Sr 4d": 1, "the rest": 5}}, "ground_state": {"method": "r²SCAN+U", "program": "our DFT code", "energy_above_hull_meV_per_atom": 98, "magnetic_order": "antiferromagnetic"}, "notes_on_the_results": {"notes": ["The remaining notes are on the crystal's structure and ground state.", "The crystal's relaxation began in space group C2 with 9 atoms in the primitive cell, and ended within 0.03 Å of the higher symmetry of space group P312.", "Against the structure on which the magnetic orders were first compared, the lowest one's relaxation strains the crystal by up to 1.6% and shifts atoms by up to 0.07 Å.", "The electrons with a U may settle in several states, and this is the lowest that a search found in this cell.", "The crystal has moments on Rh, which has no U, and in our tests on such compounds the gap in r²SCAN+U was typically a third of HSE06's.", "The ground state leaves out spin–orbit coupling, which is strong on Rh, and can change or remove the moments, and with them the order and any gap."]}, "run_times": {"this_property": ["Our DFT code, r²SCAN+U single point with density of states, 2 runs (18 atoms, 147 k-points, 1,014-point k-mesh for the density of states, spin-polarised): 86 s to 1.7 min each on 16 vCPUs (AMD EPYC).", "Of these, the runs added for the analysis of the shells (methods run: r²SCAN+U) used 27 vCPU-minutes.", "Of these, the runs added for the analysis of the band edges (methods run: r²SCAN+U) used 23 vCPU-minutes.", "A calculation may also rest on runs that weren't added for it."]}}